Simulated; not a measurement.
{"formula": "Cu2CoSiS4", "space_group": "I-42m", "property": "surface energy and band edges", "of": {"face": "(1 1 0)", "terminations": ["CoSiS2, with S at 1.75 Å beneath it as cut", "S, with 2 Cu at 0.09 Å beneath it as cut"]}, "method": {"name": "r²SCAN on a slab, with HSE06 for the band edges that are marked so", "program": "dft"}, "notes": ["The cut breaks 5.2 Cu–S (2.27 Å), 2.6 Co–S (2.31 Å) and 2.6 Si–S (2.16 Å) bonds per nm², for the two new faces together.", "The slab's two sides differ, so its energy and stress are their means, and any pair of numbers is in the order of the terminations.", "The slab is bare and stoichiometric. A learned potential (PET-OMat) chose its cut and starting positions, from which r²SCAN relaxed it, with its middle held.", "The remaining notes are on the crystal's structure and ground state.", "r²SCAN can choose the wrong magnetic order, or give one to a crystal that really has none."], "caution": "Some of these results are doubtful; see the notes after them.", "structure": {"cell": {"a": 5.195, "c": 10.42}, "sites": [["Cu", "4d", 0, 0.5, 0.25], ["Co", "2a", 0, 0, 0], ["Si", "2b", 0, 0, 0.5], ["S", "8i", 0.2376, 0.2376, 0.3785]], "relaxed_in": "r²SCAN", "starting_structure": "a measured one from the Crystallography Open Database", "slab": {"atoms": 80, "thickness_A": 18.4, "surface_cell": {"a": 6.37, "b": 12.19, "gamma": 80.1}}}, "values": {"mean_surface_energy_J_per_m2": null, "ionisation_energy_eV": null, "electron_affinity_eV": null}, "ground_state": {"method": "r²SCAN", "program": "dft", "energy_above_hull_meV_per_atom": 0, "magnetic_order": "antiferromagnetic"}, "notes_on_the_results": {"notes": ["The slab, or the cell that it's set against, may not have kept the crystal's state of spins and orbitals, since the slab has under a quarter of that cell's gap. So its figures are unreliable, and none is given as a value.", "The remaining notes are on the crystal's structure and ground state.", "Without a U, the gap in r²SCAN of a compound with moments on an open d shell can be several times too narrow."], "on_the_method": {"known_error": "None applies, since it gives no value."}}, "run_times": {"this_property": ["The learned potential PET-OMat, first guess at the structure, which DFT may not use (16 atoms): 10 s on 4 vCPUs (AMD EPYC).", "The learned potential PET-OMat, screening and relaxations of candidate slabs, 4 runs: from 55 s (at most 96 atoms, 1 face) to 5.5 min (at most 96 atoms, 12 faces) on 16 vCPUs (AMD EPYC), summing to 9.8 min.", "r²SCAN relaxation in a fixed cell, 7 runs (spin-polarised, cell with vacuum): from 41 s (32 atoms, 15 k-points, 5 steps) to 6.7 min (80 atoms, 18 k-points, 6 steps) on 16 vCPUs (AMD EPYC), summing to 20 min.", "r²SCAN single point, 15 runs (spin-polarised): from 21 s (16 atoms, 126 k-points) to 12 min (80 atoms, 45 k-points, cell with vacuum) on 16 vCPUs (AMD EPYC), summing to 46 min.", "r²SCAN single point with band energies, 4 runs (spin-polarised): from 12 s (16 atoms, 81 k-points, bands at 1 k-point) to 14 min (80 atoms, 45 k-points, bands at 17 k-points, cell with vacuum) on 16 vCPUs (AMD EPYC), summing to 25 min.", "r²SCAN single point with band energies (16 atoms, 30 k-points, bands at 1 k-point, spin-polarised): 21 s on 4 vCPUs (AMD EPYC).", "HSE06 single point with band energies (16 atoms, 30 k-points, bands at 5 k-points, spin-polarised): 40 s on 16 vCPUs (AMD EPYC).", "HSE06 single point, 2 runs (8 k-points, spin-polarised, cell with vacuum): 4.4 min (32 atoms) and 10 min (48 atoms) on 16 vCPUs (AMD EPYC).", "HSE06 single point (64 atoms, 8 k-points, spin-polarised, cell with vacuum): 8.8 min on 32 vCPUs (AMD EPYC).", "Together these used 35 vCPU-hours.", "These runs were for 3 cuts of its faces together."]}}